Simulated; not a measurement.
{"formula": "BaPdThSe3", "space_group": "Cmcm", "property": "Bader charges", "method": {"name": "r²SCAN+rVV10, with Bader's analysis of the density", "program": "our DFT code", "known_error": "In our tests on over 100 crystals, our DFT code's and VASP's mean charges of an element differed by 0.01 e in the median, and by about 0.3 e at most, in perchlorates, where our DFT code's match a calculation with all the electrons."}, "notes": ["Sites are numbered by element in the order of the structure's list, and are given only where an element's atoms differ by 0.05 e or more.", "A Bader charge is not an oxidation state: in a salt it's usually smaller, and in an alloy it also counts how the atoms share the space.", "Our own script averages the atoms' charges, and gives any maximum of the density on a bond between two like atoms of a non-metal or metalloid to those atoms.", "The values leave out spin–orbit coupling."], "caution": "The crystal's structure or ground state is in some doubt; see the notes after the results.", "structure": {"cell": {"a": 4.228, "b": 14.198, "c": 10.643}, "sites": [["Ba", "4c", 0, 0.2517, 0.25], ["Pd", "4c", 0, 0.5302, 0.25], ["Th", "4a", 0, 0, 0], ["Se", "4c", 0, 0.9212, 0.25], ["Se", "8f", 0, 0.36, 0.5559]], "relaxed_in": "r²SCAN+rVV10", "starting_structure": "a calculated one from the Alexandria database"}, "values": {"mean_charges_e": {"Ba": 1.44, "Pd": -0.28, "Th": 2.16, "Se": -1.11}, "charges_of_unlike_sites_e": {"Se1": -1.05, "Se2": -1.13}, "mean_basin_volumes_Å3": {"Ba": 26.4, "Pd": 21.1, "Th": 21.4, "Se": 30.3}}, "ground_state": {"method": "r²SCAN+rVV10", "program": "our DFT code", "energy_above_hull_meV_per_atom": 1, "magnetic_order": "none"}, "notes_on_the_results": {"notes": ["The remaining notes are on the crystal's structure and ground state.", "At its size, the gap in r²SCAN+rVV10 is typically 20 to 40% too narrow, by our tests, and can be under half the real one."]}, "run_times": {"this_property": ["Our DFT code, r²SCAN+rVV10 single point with Bader charges (12 atoms, 144 k-points): 57 s on 4 vCPUs (Intel Xeon)."]}}